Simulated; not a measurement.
{"formula": "Hf2SnC", "space_group": "P6_3/mmc", "property": "relaxed structure and ground state", "method": {"name": "revPBE+D3", "program": "dft", "in_general": "The crystal is relaxed with density functional theory in a plane-wave PAW code, using revPBE+D3, with spin. That is revPBE, a GGA functional, with the D3(BJ) correction for dispersion forces. DFT starts from a learned potential's guess (PET-MAD or PET-OMat) where that lies near the starting structure, and from the starting structure too where the guess goes far. A few collinear magnetic orders are tried wherever a moment survives, and the relaxation keeps the starting symmetry unless such an order lowers it. All this is at 0 K, for perfectly ordered crystals, without zero-point energy, spin–orbit coupling or a Hubbard U."}, "structure": {"cell": {"a": 3.291, "c": 14.42}, "sites": [["Hf", "4f", "1/3", "2/3", 0.5859], ["Sn", "2c", "1/3", "2/3", 0.25], ["C", "2a", 0, 0, 0]], "relaxed_in": "revPBE+D3", "starting_structure": "a calculated one from the Materials Project", "before_relaxation": {"space_group": "P6_3/mmc", "cell": {"a": 3.327, "c": 14.416}, "sites": [["Hf", "4f", "1/3", "2/3", 0.5844], ["Sn", "2c", "1/3", "2/3", 0.25], ["C", "2a", 0, 0, 0]]}}, "values": {"volume_Å3_per_atom": 16.91, "density_g_per_cm3": 11.98, "formation_energy_eV_per_atom": -0.841, "band_gap_eV": 0.0, "magnetic_order": "none"}, "notes_on_the_results": {"notes": ["Relaxed Hf₂SnC: space group P6_3/mmc, 8 atoms in the primitive cell, 16.91 Å³ per atom, 11.98 g/cm³", "Neighbours: Hf has 3 C at 2.27 Å, 3 Sn at 3.04 Å and 9 Hf (3 at 3.12 and 6 at 3.29 Å). Sn has 6 Hf at 3.04 Å and 6 Sn at 3.29 Å [anticuboctahedron]. C has 6 Hf at 2.27 Å [CHf₆ octahedron, angles 87 to 93°].", "Formation energy: −0.841 eV per atom, from hcp Hf (space group P6_3/mmc), white Sn (space group I4_1/amd; revPBE+D3 puts this form 96 meV per atom lower than grey Sn) and graphite (space group P6_3/mmc).", "Magnetism: no moments. No lower state came from starting with parallel spins.", "Band gap (revPBE+D3): none, so it is a metal. The density of states at the Fermi level, averaged over about 0.1 eV, is 0.37 per eV per atom."]}, "run_times": {"this_calculation": ["revPBE+D3 single point, 5 runs (8 atoms): from 4 s (363 k-points, light settings) to 7 s (900 k-points) on 4 vCPUs (AMD EPYC), summing to 26 s.", "revPBE+D3 relaxation, 2 runs (8 atoms): 7 s (363 k-points, 5 steps) and 15 s (900 k-points, 6 steps) on 4 vCPUs (AMD EPYC).", "revPBE+D3 single point with band energies (8 atoms, 432 k-points, bands at 150 k-points): 10 s on 4 vCPUs (AMD EPYC).", "s-dftd3, D3 dispersion energies at several volumes (8 atoms): 1 s on 4 vCPUs (AMD EPYC).", "Together these used 3.9 vCPU-minutes."]}}